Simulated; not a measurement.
{"material": "amorphous Y₃₉Hf₃₁Zr₃₀ oxide", "nominal_atomic_percent": {"Hf": 11.05, "O": 64.35, "Y": 13.9, "Zr": 10.7}, "how_its_cells_were_made": "The learned potential PET-MAD-S 1.6 cooled 6 melts of about 100 atoms (starting temperature 4300 to 4500 K) at 96 to 290 K/ps, with its pressure corrected to DFT's, to 45% of their starting temperature, and then to 300 K in a few ps. VASP, in r²SCAN+rVV10 without spin, then relaxed each glass's atoms and volume at 0 K. Springs kept the hot anions from pairing. So fast a quench leaves more disorder than a real glass has, and the composition may really crystallise or unmix.", "cell": "Number 1 of 6. One cell's values scatter about the glass's.", "atoms_in_the_cell": {"Hf": 11, "O": 65, "Y": 14, "Zr": 11}, "structure": {"method": "A learned potential's quench, last relaxed in r²SCAN+rVV10 by our DFT code.", "cubic_cell_side_angstrom": 10.971, "positions_angstrom": {"Hf": [[2.37, 10.13, 1.33], [3.66, 5.19, 4.6], [6.3, 7.9, 4.63], [5.79, 9.98, 9.07], [4.99, 0.87, 0.54], [0.78, 6.35, 6.82], [3.85, 7.66, 6.58], [8.04, 0.76, 0.61], [8.84, 3.81, 10.92], [3.27, 4.86, 8.44], [2.99, 8.39, 9.43]], "O": [[1.68, 9.94, 8.83], [6.56, 1.09, 2.02], [2.86, 5.8, 6.49], [7.49, 9.99, 8.16], [0.4, 9.36, 1.73], [6.21, 4.29, 7.05], [4.16, 6.79, 8.44], [6.44, 10.41, 0.06], [7.82, 9.3, 5.0], [5.13, 6.43, 5.52], [5.27, 8.34, 10.05], [5.71, 0.85, 4.79], [9.43, 7.7, 2.97], [6.62, 1.71, 7.26], [7.2, 4.78, 0.83], [5.14, 0.94, 9.28], [6.26, 6.94, 2.94], [7.82, 4.36, 9.15], [2.4, 4.7, 10.24], [2.31, 7.89, 0.23], [8.77, 10.56, 2.23], [3.9, 4.87, 2.62], [1.18, 6.38, 2.04], [7.73, 7.66, 0.64], [7.61, 7.0, 8.27], [3.0, 6.98, 3.92], [1.73, 4.49, 4.48], [3.88, 0.37, 2.09], [0.14, 2.42, 3.9], [3.62, 10.37, 10.66], [1.21, 0.81, 0.75], [10.05, 5.4, 7.52], [4.02, 3.24, 5.12], [1.36, 1.91, 9.14], [1.11, 3.65, 1.56], [8.82, 0.91, 4.79], [10.33, 7.99, 6.95], [1.88, 10.45, 3.45], [5.07, 4.56, 9.68], [8.8, 3.4, 6.7], [3.81, 2.51, 0.31], [2.56, 0.56, 6.19], [3.95, 2.96, 7.99], [10.82, 1.91, 6.55], [1.97, 8.25, 6.12], [7.9, 6.61, 5.38], [3.61, 8.7, 2.24], [9.38, 1.85, 9.09], [10.26, 7.79, 10.46], [9.49, 4.62, 3.78], [5.97, 9.55, 3.23], [9.18, 10.25, 10.66], [4.14, 9.47, 7.95], [9.79, 5.22, 1.12], [9.34, 2.18, 1.02], [10.14, 10.4, 7.94], [7.26, 3.23, 4.33], [1.37, 4.16, 7.42], [0.11, 6.65, 4.86], [4.83, 6.41, 0.69], [10.72, 4.05, 10.01], [1.58, 6.91, 8.67], [10.68, 9.64, 4.7], [4.8, 8.99, 5.44], [6.78, 2.28, 10.71]], "Y": [[6.36, 6.35, 9.95], [1.77, 2.62, 5.65], [5.12, 4.2, 0.97], [5.79, 8.5, 1.31], [1.18, 8.19, 3.66], [0.58, 6.06, 10.76], [0.83, 10.04, 6.62], [8.63, 0.79, 7.23], [8.14, 5.89, 2.49], [10.81, 0.34, 3.08], [10.97, 0.29, 9.79], [3.97, 10.58, 4.2], [9.13, 8.56, 8.73], [3.16, 0.76, 8.33]], "Zr": [[3.22, 6.73, 1.86], [7.24, 0.06, 3.73], [9.43, 8.01, 5.08], [1.82, 2.8, 0.0], [6.02, 2.93, 8.8], [5.89, 2.73, 5.62], [0.37, 4.7, 3.02], [7.94, 5.36, 7.14], [10.52, 3.36, 8.07], [9.48, 8.7, 1.12], [9.28, 2.9, 4.82]]}}, "density": {"method": "The volume that VASP's r²SCAN+rVV10 gave after the learned potential's quench.", "known_error": "It was 4% from the measured density (root mean square) in 45 oxide glasses and dense films.", "g_per_cm3": 6.6}, "thermal_conductivity": {"method": "Calculated by the harmonic theory of Allen and Feldman, in r²SCAN+rVV10 without spin, by our plane-wave PAW DFT code. That relaxed the cell's atoms again at its volume, to 0.003 eV/Å, and found its force constants by perturbation theory, at 500 eV and Γ. They were interpolated to 4×4×4 wavevectors, with the long-ranged forces of the Born charges. A mode's diffusivity sums its couplings to the others by the heat flux, and we gave that sum's delta function a Gaussian's standard deviation of 1.1 meV, which is four spacings of the lower half of the modes. The modes have Bose–Einstein statistics, and the structure is frozen at every temperature. Anharmonicity, the long free paths of sound waves, any electrons' heat and a film's interfaces are left out.", "known_error": "It usually reads low, and it failed its check on films. For about 55 bulk oxide glasses at room temperature, it gave a median 0.8 of the measured value, and 0.65 to 1.1 for eight in ten. About a quarter of those were measured as diffusivities, which we multiplied by our own heat capacities. For 19 oxide and nitride films the median was 0.8 too, but that range was 0.5 to 1.6, and it predicted the changes between one laboratory's films no better than assuming none. In–Zn and In–Ga–Zn oxides read 0.45 to 0.75, and no oxide of Hf or Zr could be checked. Other temperatures are nearly unchecked, and the cold values can be much lower still, as Si₃N₄'s was at 100 K.", "at_300_k_w_per_m_k": 0.883, "along_x_y_and_z_at_300_k_w_per_m_k": [0.908, 0.883, 0.858], "by_temperature_w_per_m_k": {"100 K": 0.45, "150 K": 0.621, "200 K": 0.742, "250 K": 0.826, "300 K": 0.883, "400 K": 0.953, "500 K": 0.991, "600 K": 1.01}}, "dielectric_response": {"method": "Perturbation theory in r²SCAN+rVV10 by our DFT code, on a shifted 2×2×2 mesh, with the ions' part from the harmonic modes at Γ. One soft mode can dominate that part in a cell.", "known_error": "These weren't themselves checked against measurements. In 356 oxide cells both constants were a median 2% above those of a method in VASP, whose static constant erred by about 25% against measured oxides. That one was 1.6 to 1.8 times too high for five of nine films with much La or Zr, and only 0.4 to 0.6 of the four highest measured constants, those of Nb₂O₅, SrTa₂O₆, LaLuO₃ and a bismuth borate.", "electronic_dielectric_constant": 4.28, "static_dielectric_constant": 25.5, "mean_born_charges_e": {"Hf": 4.77, "O": -2.49, "Y": 3.87, "Zr": 5.04}}, "notes_on_the_results": {"remarks": ["2 of the 6 melts showed Bragg peaks at first, and ended amorphous only when cooled again, faster."]}, "run_times": ["r²SCAN+rVV10 relaxation, perturbation theory with a field and Allen–Feldman sums in our DFT code (101 atoms): 690 s on 16 vCPUs (AMD EPYC)."]}